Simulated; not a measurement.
{"formula": "Hf4ZnSnN2", "space_group": "P-6m2", "property": "Bader charges", "method": {"name": "r²SCAN, with Bader's analysis of the density", "program": "our DFT code", "known_error": "In our tests on over 100 crystals, our DFT code's and VASP's mean charges of an element differed by 0.01 e in the median, and by about 0.3 e at most, in perchlorates, where our DFT code's match a calculation with all the electrons."}, "notes": ["Sites are numbered by element in the order of the structure's list, and are given only where an element's atoms differ by 0.05 e or more.", "A Bader charge is not an oxidation state: in a salt it's usually smaller, and in an alloy it also counts how the atoms share the space.", "Our own script averages the atoms' charges, and gives any maximum of the density on a bond between two like atoms of a non-metal or metalloid to those atoms.", "Electrons between the atoms, as in an electride, count as an atom's unless the density has a maximum there.", "The values leave out spin–orbit coupling."], "values": {"mean_charges_e": {"Hf": 1.53, "Zn": -1.14, "Sn": -0.98, "N": -2.01}, "charges_of_unlike_sites_e": {"Hf1": 1.47, "Hf2": 1.6}, "mean_basin_volumes_Å3": {"Hf": 14.2, "Zn": 22.0, "Sn": 25.7, "N": 12.0}}, "structure": {"cell": {"a": 3.241, "c": 14.109}, "sites": [["Hf", "2g", 0, 0, 0.3312], ["Hf", "2h", "1/3", "2/3", 0.1551], ["Zn", "1a", 0, 0, 0], ["Sn", "1d", "1/3", "2/3", 0.5], ["N", "2i", "2/3", "1/3", 0.2405]], "relaxed_in": "r²SCAN", "starting_structure": "a calculated one from the Open Quantum Materials Database"}, "ground_state": {"method": "r²SCAN", "program": "our DFT code", "energy_above_hull_meV_per_atom": 98, "magnetic_order": "none"}, "run_times": {"this_property": ["Our DFT code, r²SCAN single point with Bader charges (8 atoms, 900 k-points): 39 s on 4 vCPUs (AMD EPYC)."]}}